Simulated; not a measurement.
{"formula": "CsLi2Cl3", "space_group": "Pbcn", "property": "spin–orbit splittings at the band edges", "method": {"name": "r²SCAN with spin–orbit coupling", "program": "dft", "known_error": "In our tests on 11 semiconductors with no atom heavier than tellurium, r²SCAN's split-off energies were typically 5% under the measured ones (in Carrier and Wei, arXiv:cond-mat/0403409), while its gaps are usually too narrow, and its spin splittings have had only one test against measurement (Sakano et al., arXiv:1205.3005)."}, "notes": ["The bands, and so the gap, were made self-consistent with spin–orbit coupling, with no atom moved.", "The crystal has an inversion, which with time reversal keeps every level twofold, so no band's spins are split.", "The remaining notes are on the crystal's structure and ground state.", "The gap of a halide in r²SCAN+rVV10 is typically 25 to 35% too narrow, by our tests."], "structure": {"cell": {"a": 12.282, "b": 7.302, "c": 6.75}, "sites": [["Cs", "4c", 0, 0.1893, 0.25], ["Li", "8d", 0.1864, 0.3526, 0.7378], ["Cl", "4c", 0, 0.6786, 0.25], ["Cl", "8d", 0.2436, 0.0992, 0.5557]], "relaxed_in": "r²SCAN+rVV10", "starting_structure": "a calculated one from the Materials Project"}, "values": {"r²SCAN_gap_without_the_coupling_eV": 6.3, "r²SCAN_gap_with_the_coupling_eV": 6.29, "valence_top_at": "Γ", "conduction_bottom_at": "Γ", "valence_spin_splitting_meV": 0, "valence_spin_splitting_coefficient_α_eV_Å": 0, "conduction_spin_splitting_meV": 0, "conduction_spin_splitting_coefficient_α_eV_Å": 0}, "ground_state": {"method": "r²SCAN+rVV10", "program": "dft", "energy_above_hull_meV_per_atom": 1, "magnetic_order": "none"}, "notes_on_the_results": {"notes": ["Without the coupling, neither edge is a threefold level that lies clear of the other bands, so no split-off energy is given."]}, "run_times": {"this_property": ["r²SCAN single point (24 atoms, 18 k-points): 12 s on 4 vCPUs (AMD EPYC).", "r²SCAN single point (24 atoms, 64 k-points): 17 s on 16 vCPUs (AMD EPYC).", "r²SCAN single point with band energies (24 atoms, 18 k-points, bands at 54 k-points): 17 s on 16 vCPUs (AMD EPYC).", "r²SCAN single point with band energies (24 atoms, 18 k-points, bands at 4 k-points): 19 s on 4 vCPUs (AMD EPYC).", "r²SCAN+SOC single point with band energies (24 atoms, 18 k-points, with a search for the band edges over many further k-points): 24 s on 16 vCPUs (AMD EPYC).", "Together these used 18 vCPU-minutes."]}}